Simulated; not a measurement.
{"formula": "Zr4O5N2", "space_group": "I4cm", "property": "spin–orbit splittings at the band edges", "method": {"name": "r²SCAN with spin–orbit coupling", "program": "dft", "known_error": "In our tests on 11 semiconductors with no atom heavier than tellurium, r²SCAN's split-off energies were typically 5% under the measured ones (in Carrier and Wei, arXiv:cond-mat/0403409), while its gaps are usually too narrow, and its spin splittings have had only one test against measurement (Sakano et al., arXiv:1205.3005)."}, "notes": ["The bands, and so the gap, were made self-consistent with spin–orbit coupling, with no atom moved.", "Coordinates of k are in the reciprocal axes of the conventional cell.", "The remaining notes are on the crystal's structure and ground state.", "The gap in r²SCAN is typically 20 to 30% too narrow, by our tests."], "caution": "The crystal's structure or ground state is in some doubt; see the notes after the results.", "values": {"r²SCAN_gap_without_the_coupling_eV": 2.76, "r²SCAN_gap_with_the_coupling_eV": 2.76, "valence_top_at": "zone-boundary point k = (1, 0, 0)", "conduction_bottom_at": "Γ", "valence_spin_splitting_meV": 0, "conduction_spin_splitting_meV": 0, "conduction_spin_splitting_coefficient_α_eV_Å": "under 0.05"}, "structure": {"cell": {"a": 10.21, "c": 10.089}, "sites": [["Zr", "4a", 0, 0, 0], ["Zr", "4b", 0.5, 0, 0.0346], ["Zr", "8c", 0.229, 0.729, 0.0233], ["Zr", "16d", 0.0297, 0.2443, 0.2508], ["O", "8c", 0.122, 0.622, 0.1802], ["O", "16d", 0.1036, 0.137, 0.6262], ["O", "16d", 0.1169, 0.1495, 0.8808], ["N", "8c", 0.1105, 0.6105, 0.8914], ["N", "8c", 0.1365, 0.6365, 0.6127]], "relaxed_in": "r²SCAN", "starting_structure": "a calculated one from the Materials Project"}, "ground_state": {"method": "r²SCAN", "program": "dft", "energy_above_hull_meV_per_atom": 1, "magnetic_order": "none"}, "notes_on_the_results": {"notes": ["Without the coupling, neither edge is a threefold level that lies clear of the other bands, so no split-off energy is given.", "Spins at the valence edge: the band's two branches lie within 1 meV of each other. At the zone-boundary point k = (1, 0, 0) the level is fourfold, or nearly, so no one linear coefficient describes it.", "Spins at the conduction edge: the band's two branches lie within 1 meV of each other. Near Γ they have no splitting that is linear in k, or one with a coefficient under 0.05 eV Å.", "The remaining notes are on the crystal's structure and ground state.", "Learned potentials relaxed some other structures of this formula and put them higher, and DFT didn't calculate them, so one may still be lower."]}, "run_times": {"this_property": ["r²SCAN+SOC single point with band energies (44 atoms, 3×3×3 k-mesh, with a search for the band edges over many further k-points): 2.5 min on 16 vCPUs (AMD EPYC)."]}}